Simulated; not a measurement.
{"formula": "BiScO3", "space_group": "P2_1/c", "property": "lattice thermal conductivity", "of": {"temperature_K": 600}, "method": {"name": "the phonons' Boltzmann equation with three-phonon, four-phonon and isotope scattering, and wave-like tunnelling between branches, on forces from r²SCAN", "program": "The DFT code, phono3py 4.13 and FourPhonon 1.3, with our own scripts for the force constants", "known_error": "In our tests near 300 K, some in PBEsol, crystals that were too anharmonic for this method or had imaginary modes came out at 0.3 to 4 times the measured value."}, "notes": ["The crystal is taken as perfectly ordered, and any mixing of its elements on one kind of site, as in a solid solution, would usually lower the conductivity, and greatly if their masses differ widely.", "Wavevectors q are in the reciprocal axes of the conventional cell.", "The vibrations are calculated without spin–orbit coupling, which can shift them with such heavy atoms.", "The remaining notes are on the crystal's structure and ground state.", "With spin–orbit coupling a gap in r²SCAN is usually too narrow, so it needn't be nearer the real one than the gap without."], "caution": "Some of these results are doubtful; see the notes after them.", "values": {"conductivity_W_per_m_K": null}, "structure": {"cell": {"a": 6.638, "b": 5.567, "c": 7.676, "beta": 99.14}, "sites": [["Bi", "4e", 0.1436, 0.2184, 0.142], ["Sc", "4e", 0.4257, 0.7434, 0.0707], ["O", "4e", 0.1297, 0.6558, 0.5783], ["O", "4e", 0.2898, 0.0796, 0.4495], ["O", "4e", 0.4953, 0.5939, 0.3317]], "relaxed_in": "r²SCAN", "starting_structure": "a calculated one from the Alexandria database"}, "ground_state": {"method": "r²SCAN", "program": "dft", "energy_above_hull_meV_per_atom": 57, "magnetic_order": "none"}, "notes_on_the_results": {"notes": ["The conductivity isn't settled, since at 600 K the calculated widths of its phonons are on average 21.3% of their frequencies, counting none as over 100%, and we trust this perturbation theory only up to 8%. The fitted force constants give no imaginary phonon.", "The solution itself came to 1.12 W/(m K), as a mean over directions. That and the figures below may be far off, and count as no values. In our tests, crystals that were too anharmonic mostly came out at 0.4 to 0.9 times their measured conductivities, but CuI at 4 times. The force constants were fitted to the forces in 70 randomly displaced supercells, with Born charges found by perturbation theory with r²SCAN.", "By direction, the solution came to 1.09 W/(m K) along a, 1.14 along b and 1.14 along c.", "The heat capacity is 2.79 MJ/(m³ K). In displacements as large as classical thermal motion's, the cubic forces are 21% of the harmonic ones. The strongest bonds set that figure, which says little of a loosely held atom. Over all the modes, most of which carry little heat, the phonons' widths are on average 21.3% of their frequencies. Four-phonon collisions make 34% of the scattering of those that carry the heat.", "Half of the heat is carried by phonons below 37 cm⁻¹, and nine tenths below 428, in a spectrum that reaches 638. Half is carried by free paths of over 5.1 nm, in modes that hold 0.31% of the heat capacity. Half is carried by phonons that are faster than 2.3 km/s, and half by those that live longer than 2.0 ps. These medians follow whichever modes still carry the heat, so more scattering can raise them.", "By frequency, in steps of 100 cm⁻¹ from zero, the shares of the heat are 68, 6, 7, 6, 6 and 4%, with 1% above 600. By branch, counted from the lowest at each wavevector, the first 6 carry 25, 24, 11, 2, 1 and 1%, and the other 54 together 36%.", "These are the 8 modes with the largest shares of the heat on this mesh of 315 wavevectors, each with its number of equivalent wavevectors, its frequency, speed and lifetime, and their joint share: branch 1 at q = (1/7, 0, 0), ×2, 18 cm⁻¹, 3.0 km/s, 24 ps, 9.8%; branch 2 at q = (0, 1/9, 0), ×2, 20 cm⁻¹, 3.0 km/s, 16 ps, 5.5%; branch 2 at q = (1/7, 0, 0), ×2, 20 cm⁻¹, 2.8 km/s, 14 ps, 4.8%; branch 3 at q = (1/7, 0, 0), ×2, 29 cm⁻¹, 4.2 km/s, 5.5 ps, 4.3%; branch 2 at q = (0, 0, 1/5), ×2, 23 cm⁻¹, 2.7 km/s, 9.0 ps, 3.6%; branch 1 at q = (0, 0, 1/5), ×2, 21 cm⁻¹, 2.3 km/s, 7.5 ps, 2.2%; branch 3 at q = (0, 0, 1/5), ×2, 39 cm⁻¹, 3.7 km/s, 2.9 ps, 2.2%; branch 1 at q = (1/7, 1/9, 0), ×4, 22 cm⁻¹, 2.2 km/s, 5.9 ps, 2.1%. The modes nearest Γ also stand for the longer waves that the mesh misses, so their shares, and those of the lowest frequencies, depend on the mesh. The four-phonon rates are sampled at random, so the lifetime and share of a mode that is scattered mostly that way can be far off.", "It would be 29% higher without four-phonon scattering, the same with one isotope of each element, and the same by relaxation times. Tunnelling between modes gives 67% of it, or 0.76 W/(m K), which is left out of the shares of the heat above. Our own correction for the longest sound waves, which phono3py's mesh samples poorly, gives 6% of the conductivity. In grains of 100 nm, whose walls scatter every phonon, it is 1.07 W/(m K), or 96% as much. That includes 0.76 W/(m K) of tunnelling, which was calculated again with the walls' scattering added to the modes' widths. Of the heat in those grains, tunnelling aside, half is carried below 44 cm⁻¹ and nine tenths below 445, and the lowest three branches carry 54%. With tunnelling, the conductivity within such a grain is 1.02 W/(m K) along a, 1.10 along b and 1.09 along c. Tunnelling isn't calculated again for the mean values without four-phonon scattering and with one isotope of each element, but is held at 0.76 W/(m K).", "By the fitted force constants, the lowest optical mode at Γ is 49 cm⁻¹, with 88% of its kinetic energy on Bi; and the lowest mode of the waves that double the cell, at q = (1/2, 0, 0), is 43 cm⁻¹, moving the atoms mostly along a, with 91% of its kinetic energy on Bi. A mode can be low because its atoms are heavy, so these shares needn't show which atom is held most loosely.", "At 600 K its phonons are strongly damped. Heat then also shifts their frequencies, which is left out, and can change the value by a third or more.", "A separate calculation of its harmonic spectrum, by frozen waves, found no imaginary mode at its own wavevectors.", "The remaining notes are on the crystal's structure and ground state.", "Another structure of this formula, one from the Materials Project in space group C2/c, lies 31 meV per atom below the crystal.", "Without spin–orbit coupling, a wide gap in r²SCAN of an oxide of Bi is typically within about 10% of the measured edge of absorption."]}, "run_times": {"this_property": ["Drawing of randomly displaced supercells: 2 s on 4 vCPUs (AMD EPYC).", "r²SCAN single point, 68 runs: from 5 s (60 atoms, 6 k-points) to 28 s (100 atoms, 6 k-points) on 16 vCPUs, summing to 16 min.", "r²SCAN single point, 6 runs (60 atoms, 4 k-points): 12 to 14 s each on 4 vCPUs (AMD EPYC), summing to 79 s.", "r²SCAN DFPT permittivity and Born charges with their ground state (20 atoms, 36 k-points, further k-points of its own for the field's response): 21 s on 16 vCPUs (Intel Xeon).", "phono3py and FourPhonon, phonon Boltzmann transport with three-phonon scattering and randomly sampled four-phonon processes, after a fit of force constants to given forces (20 atoms, 315 three-phonon q-points): 5.8 min on 16 vCPUs (Intel Xeon).", "Together these used 5.9 vCPU-hours."]}}